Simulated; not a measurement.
{"formula": "Rb2Ca2USe6", "space_group": "C2/m", "property": "spin–orbit splittings at the band edges", "method": {"name": "r²SCAN with spin–orbit coupling", "program": "dft", "known_error": "In our tests on 11 semiconductors with no atom heavier than tellurium, r²SCAN's split-off energies were typically 5% under the measured ones (in Carrier and Wei, arXiv:cond-mat/0403409), while its gaps are usually too narrow, and its spin splittings have had only one test against measurement (Sakano et al., arXiv:1205.3005)."}, "notes": ["The bands, and so the gap, were made self-consistent with spin–orbit coupling, with no atom moved.", "The crystal has an inversion, which with time reversal keeps every level twofold, so no band's spins are split.", "Coordinates of k are in the reciprocal axes of the conventional cell.", "The remaining notes are on the crystal's structure and ground state.", "With spin–orbit coupling a gap in r²SCAN+rVV10 is usually too narrow, so it needn't be nearer the real one than the gap without."], "caution": "The crystal's structure or ground state is in some doubt; see the notes after the results.", "values": {"r²SCAN_gap_without_the_coupling_eV": 1.0, "r²SCAN_gap_with_the_coupling_eV": 0.85, "valence_top_at": "zone-boundary point k = (0, 1, 0)", "conduction_bottom_at": "Γ", "valence_spin_splitting_meV": 0, "valence_spin_splitting_coefficient_α_eV_Å": 0, "conduction_spin_splitting_meV": 0, "conduction_spin_splitting_coefficient_α_eV_Å": 0}, "structure": {"cell": {"a": 7.244, "b": 12.42, "c": 8.374, "beta": 107.64}, "sites": [["Rb", "4g", 0, 0.1748, 0], ["Ca", "4h", 0, 0.3336, 0.5], ["U", "2c", 0, 0, 0.5], ["Se", "4i", 0.2383, 0, 0.3067], ["Se", "8j", 0.2226, 0.1533, 0.6948]], "relaxed_in": "r²SCAN+rVV10", "starting_structure": "a calculated one from the Alexandria database"}, "ground_state": {"method": "r²SCAN+rVV10", "program": "dft", "energy_above_hull_meV_per_atom": 68, "magnetic_order": "none"}, "notes_on_the_results": {"notes": ["Without the coupling, neither edge is a threefold level that lies clear of the other bands, so no split-off energy is given.", "The remaining notes are on the crystal's structure and ground state.", "At its size, the gap in r²SCAN+rVV10 is typically 20 to 40% too narrow, by our tests, and can be under half the real one."]}, "run_times": {"this_property": ["r²SCAN single point, 2 runs (11 atoms): 11 s (24 k-points) and 28 s (108 k-points) on 4 vCPUs (Intel Xeon).", "r²SCAN single point with band energies (11 atoms, 24 k-points, bands at 78 k-points): 12 s on 16 vCPUs (AMD EPYC).", "r²SCAN single point with band energies (11 atoms, 24 k-points, bands at 45 k-points): 52 s on 4 vCPUs (Intel Xeon).", "r²SCAN+SOC single point with band energies (11 atoms, 24 k-points, with a search for the band edges over many further k-points): 16 s on 16 vCPUs (AMD EPYC).", "Together these used 14 vCPU-minutes."]}}